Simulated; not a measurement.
{"formula": "Y2Co2GeC", "space_group": "Immm", "property": "plasma frequency and Fermi velocity", "method": {"name": "r²SCAN", "program": "The DFT code and BoltzTraP2 26.3.1", "known_error": "In our tests on 28 metals, its plasma frequencies missed the measured ones by 13% in the median and were mostly too high, most of all in the magnets Fe and FeSn, at 1.7 and 2.6 times the measured."}, "notes": ["BoltzTraP2 interpolated the bands from 826 irreducible k-points. The sums over the Fermi surface are at 300 K, without spin–orbit coupling, averaged over magnetic domains. The plasma frequency is Drude's, unscreened. All electrons are taken to have one mean free path λ, which isn't calculated. Correlations that make electrons heavier are left out.", "These are the figures of the magnetic order that is given, and can change much with that order.", "The remaining notes are on the crystal's structure and ground state.", "r²SCAN puts the magnetic metals Cr, Fe and Co too low in energy beside many of their compounds, so one that has been made can seem unstable, most of all where that element is among its competing phases.", "r²SCAN can give a metal moments that are too large, or that the real one lacks, and can choose the wrong order."], "structure": {"cell": {"a": 3.862, "b": 6.139, "c": 8.567}, "sites": [["Y", "4i", 0, 0, 0.3079], ["Co", "4g", 0, 0.2125, 0], ["Ge", "2b", 0, 0.5, 0.5], ["C", "2d", 0.5, 0, 0.5]], "relaxed_in": "r²SCAN", "starting_structure": "a calculated one, made by putting other elements into a structure from the Materials Project or the Crystallography Open Database and relaxing it with the learned potential PET-OMat"}, "values": {"plasma_frequency_eV": 1.57, "rms_fermi_velocity_1e5_m_per_s": 2.75, "resistivity_times_mean_free_path_1e-16_ohm_m2": 60.2, "lowest_plasma_frequency_eV": 1.14, "highest_plasma_frequency_eV": 2.03, "resistivity_times_mean_free_path_along_best_axis_1e-16_ohm_m2": 43.6, "resistivity_times_mean_free_path_along_worst_axis_1e-16_ohm_m2": 90.1}, "ground_state": {"method": "r²SCAN", "program": "dft", "energy_above_hull_meV_per_atom": 57, "magnetic_order": "antiferromagnetic"}, "notes_on_the_results": {"notes": ["The plasma frequency is 2.03 eV along a, 1.39 along b and 1.14 along c, with a root mean square of 1.57. On their own k-mesh, these sums have 0.21 states per eV and atom at the Fermi level.", "The resistivity times λ is 43.6 × 10⁻¹⁶ Ω m² along a, 63.5 along b and 90.1 along c, with a harmonic mean of 60.2."]}, "run_times": {"this_property": ["r²SCAN single point with band energies, 6 runs (12 atoms, 504 k-points, spin-polarised): from 37 s (bands at 299 k-points) to 69 s (bands at 320 k-points) on 16 vCPUs (AMD EPYC), summing to 5.5 min.", "BoltzTraP2, band interpolation and Boltzmann transport, 3 runs (12 atoms): from 5 s (12 bands, 113 irreducible k-points) to 7 s (14 bands, 826 irreducible k-points) on 4 vCPUs (AMD EPYC), summing to 17 s.", "Together these used 89 vCPU-minutes."]}}